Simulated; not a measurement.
{"formula": "BaTi5O11", "space_group": "P2_1/c", "property": "elastic stiffness", "method": {"name": "r²SCAN, from the stresses under strains of about 1% with the atoms relaxed, at 0 K", "program": "dft", "known_error": "In our tests of r²SCAN on semiconductors and insulators without moments, the bulk modulus was typically 6% from the measured one (167 crystals), and the shear modulus 4%, mostly too high (57)."}, "notes": ["The constants are the independent ones, in Voigt's notation, with x along a and y in the plane of a and b.", "The first three moduli are a polycrystal's, as Hill's means of Reuss's and Voigt's bounds, and they give the sound speeds and the Debye temperature. The hydrostatic bulk modulus is a single crystal's, in the limit of zero pressure. The minimum conductivity is Cahill's estimate of what vibrations alone would carry in the same solid fully disordered, at high temperature, and isn't the crystal's.", "An elastically stable crystal can still have unstable vibrations.", "The remaining notes are on the crystal's structure and ground state.", "In a wide-gap oxide of Ti, V, Nb, Ta, Mo or W, the gap in r²SCAN is typically 0 to 15% below the measured edge of absorption, by our tests."], "values": {"bulk_modulus_GPa": 140, "shear_modulus_GPa": 71.4, "young_modulus_GPa": 183, "poisson_ratio": 0.28, "elastically_stable": true, "elastic_constants_GPa": {"C11": 245, "C12": 106, "C13": 79.7, "C22": 234, "C23": 69.7, "C33": 273, "C44": 64.0, "C55": 69.6, "C66": 64.7, "C15": 19.2, "C25": 4.1, "C35": -0.1, "C46": -6.4}, "density_g_per_cm3": 4.55, "hydrostatic_bulk_modulus_GPa": 139, "bulk_modulus_bounds_GPa": [139, 140], "shear_modulus_bounds_GPa": [70.0, 72.8], "universal_anisotropy_index": 0.21, "bulk_over_shear_modulus": 1.96, "young_moduli_along_x_y_z_GPa": [183, 184, 240], "linear_compressibilities_along_x_y_z_per_TPa": [2.28, 2.56, 2.34], "longitudinal_sound_speed_km_per_s": 7.18, "transverse_sound_speed_km_per_s": 3.96, "mean_sound_speed_km_per_s": 4.41, "debye_temperature_K": 576, "minimum_lattice_thermal_conductivity_W_per_m_K": 1.6}, "measured": ["Measured: density 4.58 g/cm³ (monoclinic, calculated from X-ray cell).", "Measured: density 4.58 g/cm³ (monoclinic, calculated from crystal data)."], "structure": {"cell": {"a": 7.545, "b": 14.091, "c": 9.939, "beta": 130.28}, "sites": [["Ba", "4e", 0.0344, 0.0823, 0.2346], ["Ti", "4e", 0.0239, 0.661, 0.6559], ["Ti", "4e", 0.2395, 0.1758, 0.6894], ["Ti", "4e", 0.295, 0.6611, 0.0512], ["Ti", "4e", 0.4764, 0.5095, 0.7314], ["Ti", "4e", 0.4906, 0.1743, 0.07], ["O", "4e", 0.0195, 0.6037, 0.84], ["O", "4e", 0.0123, 0.7477, 0.0063], ["O", "4e", 0.2114, 0.5716, 0.6713], ["O", "4e", 0.2346, 0.2394, 0.8709], ["O", "4e", 0.2474, 0.0871, 0.0254], ["O", "4e", 0.2666, 0.7412, 0.8749], ["O", "4e", 0.2809, 0.0833, 0.5835], ["O", "4e", 0.2991, 0.5909, 0.2281], ["O", "4e", 0.4799, 0.2412, 0.2428], ["O", "4e", 0.4988, 0.0979, 0.9119], ["O", "4e", 0.5063, 0.5745, 0.1065]], "relaxed_in": "r²SCAN", "starting_structure": "a measured one from the Crystallography Open Database"}, "ground_state": {"method": "r²SCAN", "program": "dft", "energy_above_hull_meV_per_atom": 1, "magnetic_order": "none"}, "run_times": {"this_property": ["r²SCAN relaxation in a fixed cell for the elastic constants, 9 runs (68 atoms, 24 k-points): from 46 s (4 steps) to 3.6 min (8 steps) on 16 vCPUs, summing to 16 min."]}}